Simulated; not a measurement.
{"formula": "Sr8TlIn2", "space_group": "C2/m", "property": "orbital make-up of the electronic states", "method": {"name": "r²SCAN, with Löwdin's projections of the states", "program": "our DFT code", "known_error": "In our tests on 61 crystals, our DFT code and VASP agreed within 0.05 eV on a centre and 1 point on a share nine times in ten, but another choice of orbitals often changes a share by 10 to 60% of itself, and typically moves a centre by 0.1 eV, or by 0.3 for an early metal's d and 0.7 for a metal's p."}, "notes": ["Our DFT code projects the states on free atoms' orbitals, made orthogonal by Löwdin's method, and our own script averages over energy, so counts and shares are approximate.", "A shell's centre is the mean energy of the middle 80% of its filled states, over all its element's atoms, and its marks are the means around their 10% and 90% points. Its count includes its share of the bonds, so a formally empty shell has one too.", "Energies are from the Fermi level, and states are counted down to −17 eV. A shell may have gaps between its marks, so its centre is a mean and needn't be a level. Weight in a distant band can pull a mark far out, and the centre too.", "Densities of states are of both spins, and are converged to about 5%, except beside narrow peaks and in dips. Those at the Fermi level are averaged over about 0.1 eV, so beside a steep edge they take in its tail.", "The rest of the states lies in shells that aren't named, such as most elements' outer s, or in no orbital, as between the atoms. Most metals' empty p shells aren't projected on, so their neighbours' counts and shares take in part of that weight.", "The empty d shell of Sr is projected on for the shares, and not for the counts.", "The d shell of Sr is wide enough to take in part of the neighbours' states, so its weight at the Fermi level can be too high.", "These states are calculated without spin–orbit coupling, which would split In 5p and Tl 6p."], "caution": "The crystal's structure or ground state is in some doubt; see the notes after the results.", "values": {"filled_shells": {"Tl 6s": {"electrons_per_atom": 1.7, "centre_eV": -6.45, "lower_mark_eV": -6.7, "upper_mark_eV": -4.8}, "Tl 6p": {"electrons_per_atom": 3.7, "centre_eV": -0.99, "lower_mark_eV": -2.1, "upper_mark_eV": -0.4}, "In 5s": {"electrons_per_atom": 1.6, "centre_eV": -5.13, "lower_mark_eV": -5.4, "upper_mark_eV": -3.4}, "In 5p": {"electrons_per_atom": 3.8, "centre_eV": -0.96, "lower_mark_eV": -2.1, "upper_mark_eV": -0.4}}, "states_at_the_fermi_level_per_eV_per_atom": 0.3, "mean_states_per_eV_per_atom_in_ranges_from_the_fermi_level": {"−1.5 to 0 eV": 0.78, "−0.3 to 0 eV": 0.32, "0 to 0.3 eV": 0.38, "0 to 1.5 eV": 0.89}, "shares_at_the_fermi_level_percent": {"Sr 4d": 69, "In 5p": 10, "Tl 6p": 7, "In 5s": 1, "the rest": 14}, "states_at_the_fermi_level_per_eV_per_atom_of_its_element": {"Sr 4d": 0.28, "Tl 6s": 0.008, "Tl 6p": 0.21, "In 5s": 0.008, "In 5p": 0.16}}, "structure": {"cell": {"a": 20.459, "b": 5.826, "c": 8.103, "beta": 109.61}, "sites": [["Sr", "4i", 0.0976, 0, 0.4445], ["Sr", "4i", 0.1659, 0, 0.9577], ["Sr", "4i", 0.2967, 0, 0.6959], ["Sr", "4i", 0.4721, 0, 0.2109], ["Tl", "2a", 0, 0, 0], ["In", "4i", 0.3191, 0, 0.3017]], "relaxed_in": "r²SCAN", "starting_structure": "a calculated one from the Alexandria database"}, "ground_state": {"method": "r²SCAN", "program": "our DFT code", "energy_above_hull_meV_per_atom": 0, "magnetic_order": "ferromagnetic", "kind_of_order_is_decided_in_this_method": false}, "notes_on_the_results": {"notes": ["Within 1.5 eV of the Fermi level the density of states, per eV and atom and averaged over about 0.1 eV, is highest (1.65) at −0.50 eV. It stays above half of that from −0.83 to −0.33 eV. Within 1.5 eV of the Fermi level it is lowest (0.30) at the Fermi level.", "The remaining notes are on the crystal's structure and ground state.", "The magnetic order is undecided, since a rougher run with opposed spins, which are slight within the atomic spheres, ended near or below parallel spins and wasn't followed up. DFT often gives a metal weak moments that the real one lacks, so this one's may not be real."]}, "run_times": {"this_property": ["Our DFT code, r²SCAN single point with density of states, 2 runs (11 atoms, 245 k-points, 1,296-point k-mesh for the density of states, spin-polarised): 5.6 to 6.3 min each on 16 vCPUs (Intel Xeon).", "Of these, the runs added for the analysis of the shells (methods run: r²SCAN) used 1.7 vCPU-hours.", "Of these, the runs added for the analysis of the Fermi level (methods run: r²SCAN) used 90 vCPU-minutes.", "A calculation may also rest on runs that weren't added for it."]}}